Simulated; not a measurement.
{"formula": "In3Te4", "space_group": "C2/m", "property": "orbital make-up of the electronic states", "method": {"name": "r²SCAN+rVV10, with Löwdin's projections of the states", "program": "our DFT code", "known_error": "In our tests on 61 crystals, our DFT code and VASP agreed within 0.05 eV on a centre and 1 point on a share nine times in ten, but another choice of orbitals often changes a share by 10 to 60% of itself, and typically moves a centre by 0.1 eV, or by 0.3 for an early metal's d and 0.7 for a metal's p."}, "notes": ["Our DFT code projects the states on free atoms' orbitals, made orthogonal by Löwdin's method, and our own script averages over energy, so counts and shares are approximate.", "A shell's centre is the mean energy of the middle 80% of its filled states, over all its element's atoms, and its marks are the means around their 10% and 90% points. Its count includes its share of the bonds, so a formally empty shell has one too.", "Energies are from the Fermi level, and states are counted down to −17 eV. A shell may have gaps between its marks, so its centre is a mean and needn't be a level. Weight in a distant band can pull a mark far out, and the centre too.", "Densities of states are of both spins, and are converged to about 5%, except beside narrow peaks and in dips. Those at the Fermi level are averaged over about 0.1 eV, so beside a steep edge they take in its tail.", "The rest of the states lies in shells that aren't named, such as most elements' outer s, or in no orbital, as between the atoms.", "These states are calculated without spin–orbit coupling, which would split In 5p and Te 5p."], "caution": "The crystal's structure or ground state is in some doubt; see the notes after the results.", "values": {"filled_shells": {"In 5s": {"electrons_per_atom": 1.2, "centre_eV": -5.53, "lower_mark_eV": -9.8, "upper_mark_eV": -1.5}, "In 5p": {"electrons_per_atom": 1.7, "centre_eV": null, "lower_mark_eV": null, "upper_mark_eV": -1.7}, "Te 5s": {"electrons_per_atom": 1.7, "centre_eV": -11.21, "lower_mark_eV": -12.2, "upper_mark_eV": -7.3}, "Te 5p": {"electrons_per_atom": 4.3, "centre_eV": -2.7, "lower_mark_eV": -5.7, "upper_mark_eV": -1.0}}, "states_at_the_fermi_level_per_eV_per_atom": 0.23, "mean_states_per_eV_per_atom_in_ranges_from_the_fermi_level": {"−1.5 to 0 eV": 0.48, "−0.3 to 0 eV": 0.22, "0 to 0.3 eV": 0.3, "0 to 1.5 eV": 0.33}, "shares_at_the_fermi_level_percent": {"Te 5p": 48, "In 5s": 33, "In 5p": 13, "Te 5s": 3, "the rest": 3}, "states_at_the_fermi_level_per_eV_per_atom_of_its_element": {"In 5s": 0.18, "In 5p": 0.067, "Te 5s": 0.012, "Te 5p": 0.19}}, "structure": {"cell": {"a": 15.374, "b": 4.242, "c": 7.369, "beta": 113.42}, "sites": [["In", "2a", 0, 0, 0], ["In", "4i", 0.2661, 0, 0.2929], ["Te", "4i", 0.1181, 0, 0.4556], ["Te", "4i", 0.3635, 0, 0.0139]], "relaxed_in": "r²SCAN+rVV10", "starting_structure": "a calculated one from the Alexandria database"}, "ground_state": {"method": "r²SCAN+rVV10", "program": "our DFT code", "energy_above_hull_meV_per_atom": 63, "magnetic_order": "none"}, "notes_on_the_results": {"notes": ["Part of In 5p lies far down, among the s bands, which pull its lower mark down to −11.6 eV, and can pull its centre too, which comes out at −5.09 eV, so neither is given as a value.", "Within 1.5 eV of the Fermi level the density of states, per eV and atom and averaged over about 0.1 eV, is highest (0.92) at the lower end of that range. Within 1.5 eV of the Fermi level it is lowest (0.19) at −0.55 eV.", "The remaining notes are on the crystal's structure and ground state.", "Another structure of this formula, one from the Materials Project in space group R-3m, lies 39 meV per atom below the crystal."]}, "run_times": {"this_property": ["Our DFT code, r²SCAN+rVV10 single point with density of states (7 atoms, 486 k-points, 2,560-point k-mesh for the density of states): 57 s on 16 vCPUs (AMD EPYC)."]}}